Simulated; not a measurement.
{"material": "amorphous SiO₂/largely crystalline HfO₂ with an oxide layer of 75% Dy and 25% Al", "family": "dipole layers between amorphous silica and largely crystalline hafnia", "design": {"dopant": "Dy", "codopant": "Al", "share": 25}, "added_cations_1e14_per_cm2": {"Al": 1.81, "Dy": 5.44}, "method": "Learned potentials made this structure. NEP89 quenched the two films, and PET-MAD relaxed them, and then, with every mass set to 25 u, melted the middle of the stack at 5000 K, held it at 3200 K for 4.5 ps, cooled it to 1400 K in 9 ps and then to 100 K, and relaxed it. r²SCAN in our DFT code at 500 eV (PAW, Γ point, dipole correction) then relaxed it for up to 12 steps, towards 0.12 eV/Å. Atoms tagged 0 stayed where the potentials put them, and those tagged 2 moved as one body. The undoped stacks' and crystalline oxides' values were calculated beforehand in our DFT code, with the same PAW files. A threshold shift is the vacuum step of a blank, which is the same stack with a layer of HfO₂, less this stack's. The learned potential is poor for open 4f shells, so it melted Y in place of Dy, and only the DFT relaxation tells the two apart. There Dy is trivalent, with its 4f electrons held in the core, so their levels are left out of the gap.", "check_against_measurements": "This method missed its check: for six elements, differences between mean shifts were 0.32 V off, where 0.25 was allowed and predicting no change gives 0.44. That supports a large change's direction, and not its size. The other quantities are unchecked. Measured with Al alone, in other stacks: +40 mV for each 10¹⁴/cm² (Suarez-Segovia et al., IEEE Electron Device Letters), and +0.12 V for 0.56 nm of its oxide (Zheng et al., IEEE Transactions on Electron Devices, 2022). Measured with Dy alone, in other stacks: about −0.25 V from a 1 nm cap, of which an unknown share reached the interface (Van Elshocht et al., Journal of Vacuum Science and Technology B 27, 209, 2009).", "limits": "There is no silicon channel, gate metal or fixed charge, and the layer was put at the interface by hand. The potentials have no explicit long-range electrostatics. PET-MAD's energies favour large dipoles more than r²SCAN's do, so it probably exaggerates differences between layers. The slab's free faces can set its gap. The melt's height is fixed by an assumed volume for each oxide, which the added thickness mostly repeats.", "note": "This is one small glass. Its step scatters from glass to glass by 0.6 to 1.2 V, depending on the layer, so only the mean of many is a prediction. A state's shares are as our DFT code divides it among the atoms, and another division would give other shares.", "caution": "Some of these results are doubtful; see the notes after them.", "zero_of_the_shifts": "The blank only adds HfO₂ to HfO₂, which should shift nothing, yet its vacuum step lies 0.26 ± 0.05 V from that of the stack with no layer, for an unknown cause. So the zero of these shifts is unsure by about that much, and those from the blank were mostly more negative than the measured ones.", "threshold_shift_of_all_cells_V": {"mean": -0.287, "standard_error": 0.082, "cells": 128, "mean_from_the_stack_with_no_layer": -0.023}, "r2SCAN": {"vacuum_step_hafnia_less_silica_eV": 0.72, "slab_gap_eV": 3.057, "highest_filled_state_shares": {"O": 0.94, "Si": 0.0, "Hf": 0.04, "Dy": 0.01, "Al": 0.0}, "lowest_empty_state_shares": {"O": 0.66, "Si": 0.17, "Hf": 0.04, "Dy": 0.12, "Al": 0.01}, "threshold_shift_V": -2.647, "largest_force_left_eV_per_angstrom": 0.093, "dopants": {"Al": {"effective_coordination_number": 4.21, "oxygen_bond_angstrom": 1.8, "share_of_its_oxygens_on_Si": 0.33, "share_of_its_oxygens_on_Hf": 0.67}, "Dy": {"effective_coordination_number": 4.82, "oxygen_bond_angstrom": 2.239, "share_of_its_oxygens_on_Si": 0.64, "share_of_its_oxygens_on_Hf": 0.57}}, "Si_O_Si_bridges": 39, "oxygens_on_one_Si": 19, "O_O_bonds": 0}, "structure_from_the_learned_potentials": {"cell_angstrom": [10.5, 10.5, 29.0], "elements": "O O O O Si O O Si Si Si O O Si O O O O Si Si O O O O O Si Si O Si O O O O O Si Si Si O Si Si Si Si O O O O O O Si O O O O O O O O O O Si Si Si O O Si O O Si O O O Si O O O O O Hf O O Hf O O O O Hf O O O O O O O Hf O Hf O Hf O O Hf O O Hf Hf Hf Hf O Hf Hf O O Hf O O Hf O O O O O O Hf Hf O Hf O O O O O Hf Hf Hf O O Hf O Hf O O Hf O O O O O O O O Dy O Dy O O O Dy O Dy O O Dy Dy Al Al", "tags": "10110100000110001001000101100101011111111000110110010101111011101001000121111222212212211111221112221112111221121212212121112112121222221221122211111111111111111111", "positions_angstrom": [[1.044, 8.159, 10.161], [8.428, 9.501, 7.577], [1.167, 2.341, 9.827], [0.456, 3.546, 14.319], [6.46, 1.243, 6.101], [5.188, 5.948, 13.092], [7.334, 5.438, 5.818], [0.918, 10.482, 6.615], [5.293, 10.36, 8.346], [8.407, 6.592, 6.276], [3.147, 2.494, 6.184], [8.817, 4.176, 15.909], [8.469, 6.666, 13.134], [2.041, 4.934, 6.154], [6.105, 4.55, 8.068], [6.341, 0.931, 7.693], [5.168, 10.174, 9.959], [0.314, 2.493, 8.428], [7.405, 8.448, 8.273], [2.091, 0.051, 9.913], [0.814, 1.424, 7.338], [8.409, 8.034, 5.446], [5.873, 8.886, 7.884], [4.805, 5.415, 10.123], [0.693, 5.272, 7.022], [6.334, 0.02, 11.027], [9.968, 0.629, 16.246], [3.574, 0.929, 6.229], [9.287, 2.164, 8.821], [5.176, 2.817, 9.974], [3.861, 0.274, 7.705], [7.915, 9.603, 15.456], [2.281, 0.068, 5.717], [0.909, 9.639, 9.416], [1.845, 6.357, 15.725], [8.599, 7.272, 10.762], [4.391, 3.548, 12.548], [0.778, 6.542, 9.805], [9.019, 1.128, 10.066], [9.965, 4.665, 14.904], [9.564, 9.645, 15.643], [7.872, 6.982, 7.768], [10.147, 10.115, 5.667], [5.003, 0.852, 5.431], [9.502, 5.477, 13.51], [9.396, 7.772, 12.155], [0.218, 3.897, 7.687], [4.697, 2.371, 11.452], [3.52, 1.364, 11.33], [9.927, 5.966, 6.251], [1.153, 6.205, 8.25], [6.973, 3.884, 12.644], [7.592, 0.254, 5.441], [7.556, 6.404, 11.705], [3.555, 4.084, 8.195], [7.567, 0.37, 10.065], [2.802, 5.496, 14.641], [0.351, 5.749, 15.736], [1.87, 1.279, 11.087], [6.264, 4.364, 6.436], [5.626, 4.385, 13.396], [10.008, 10.322, 9.942], [9.616, 6.48, 9.837], [4.898, 4.13, 9.108], [1.329, 0.111, 12.244], [6.743, 2.852, 5.986], [3.355, 4.049, 6.569], [1.387, 5.743, 11.051], [0.94, 9.397, 7.819], [4.732, 4.597, 5.881], [8.635, 9.6, 5.968], [7.533, 8.2, 9.916], [4.488, 9.698, 21.754], [0.87, 8.232, 19.224], [5.383, 6.774, 17.776], [8.799, 9.73, 18.251], [9.235, 4.469, 18.111], [7.256, 0.951, 23.513], [1.959, 9.696, 21.547], [0.716, 2.698, 23.136], [7.256, 7.954, 23.525], [8.077, 6.314, 17.826], [7.256, 4.447, 23.52], [4.813, 4.452, 23.562], [3.975, 0.937, 16.817], [4.813, 7.946, 23.565], [4.492, 2.7, 21.749], [8.395, 7.87, 19.96], [8.401, 1.065, 19.927], [8.327, 4.526, 19.843], [2.68, 4.482, 19.744], [2.688, 0.854, 15.301], [5.961, 2.698, 23.142], [9.735, 9.697, 21.756], [3.944, 7.267, 14.168], [2.819, 2.311, 17.602], [6.581, 2.558, 19.374], [4.814, 0.95, 23.565], [7.208, 6.207, 21.564], [5.96, 9.698, 23.145], [1.555, 2.456, 12.276], [3.306, 7.875, 19.748], [9.573, 1.13, 18.27], [0.711, 6.198, 23.138], [1.986, 2.587, 19.299], [2.221, 9.761, 19.443], [8.088, 2.637, 17.855], [3.373, 7.948, 22.033], [5.956, 6.199, 23.145], [0.119, 3.041, 18.497], [5.548, 2.18, 17.534], [8.62, 7.95, 22.047], [10.366, 9.658, 14.225], [7.206, 9.7, 21.56], [6.66, 6.154, 19.465], [4.49, 6.2, 21.746], [10.069, 4.452, 23.567], [7.682, 1.399, 13.999], [2.01, 7.951, 23.511], [5.857, 0.774, 19.742], [9.736, 6.202, 21.752], [2.01, 6.304, 19.22], [7.077, 9.736, 19.477], [3.133, 1.004, 19.99], [3.376, 4.449, 22.03], [0.819, 0.634, 19.043], [5.687, 4.12, 14.941], [1.963, 2.701, 21.547], [5.861, 8.055, 19.915], [2.01, 4.445, 23.505], [6.483, 10.158, 14.253], [3.378, 0.948, 22.031], [8.624, 4.45, 22.045], [10.07, 0.95, 23.565], [9.739, 2.702, 21.753], [0.715, 9.696, 23.137], [0.099, 5.879, 18.671], [8.627, 0.95, 22.042], [2.01, 0.946, 23.501], [2.039, 7.775, 14.837], [9.638, 7.793, 18.407], [1.96, 6.205, 21.552], [10.067, 7.946, 23.569], [7.212, 2.704, 21.558], [5.761, 4.402, 19.519], [5.296, 8.516, 14.873], [6.374, 9.439, 12.21], [8.97, 1.929, 11.466], [7.616, 7.175, 14.312], [5.285, 7.101, 11.227], [6.145, 9.266, 17.694], [1.902, 4.403, 12.74], [2.404, 6.471, 17.217], [6.052, 1.457, 11.877], [5.432, 0.887, 15.27], [0.956, 1.262, 14.259], [9.844, 8.262, 16.433], [1.121, 8.612, 12.752], [3.476, 7.886, 12.401], [3.563, 9.668, 17.893], [6.876, 2.604, 15.908], [6.886, 7.631, 16.386], [4.764, 8.305, 18.496], [7.676, 2.311, 12.538]]}, "structure_after_r2SCAN": {"cell_angstrom": [10.5, 10.5, 29.0], "elements": "O O O O Si O O Si Si Si O O Si O O O O Si Si O O O O O Si Si O Si O O O O O Si Si Si O Si Si Si Si O O O O O O Si O O O O O O O O O O Si Si Si O O Si O O Si O O O Si O O O O O Hf O O Hf O O O O Hf O O O O O O O Hf O Hf O Hf O O Hf O O Hf Hf Hf Hf O Hf Hf O O Hf O O Hf O O O O O O Hf Hf O Hf O O O O O Hf Hf Hf O O Hf O Hf O O Hf O O O O O O O O Dy O Dy O O O Dy O Dy O O Dy Dy Al Al", "tags": "10110100000110001001000101100101011111111000110110010101111011101001000121111222212212211111221112221112111221121212212121112112121222221221122211111111111111111111", "positions_angstrom": [[0.986, 8.174, 10.137], [8.428, 9.501, 7.577], [1.179, 2.343, 9.802], [0.455, 3.522, 14.29], [6.46, 1.243, 6.101], [5.104, 5.991, 12.976], [7.334, 5.438, 5.818], [0.918, 10.482, 6.615], [5.293, 10.36, 8.346], [8.407, 6.592, 6.276], [3.147, 2.494, 6.184], [8.735, 4.195, 15.747], [8.4, 6.523, 13.051], [2.041, 4.934, 6.154], [6.105, 4.55, 8.068], [6.341, 0.931, 7.693], [5.157, 10.183, 9.946], [0.314, 2.493, 8.428], [7.405, 8.448, 8.273], [2.096, 0.065, 9.854], [0.814, 1.424, 7.338], [8.409, 8.034, 5.446], [5.873, 8.886, 7.884], [4.787, 5.425, 10.089], [0.693, 5.272, 7.022], [6.329, 0.041, 11.0], [9.852, 0.663, 16.063], [3.574, 0.929, 6.229], [9.287, 2.164, 8.821], [5.172, 2.812, 9.958], [3.861, 0.274, 7.705], [7.846, 9.548, 15.241], [2.281, 0.068, 5.717], [0.892, 9.659, 9.412], [1.745, 6.43, 15.581], [8.56, 7.233, 10.726], [4.331, 3.572, 12.485], [0.741, 6.555, 9.793], [9.008, 1.143, 10.068], [9.912, 4.644, 14.771], [9.479, 9.665, 15.486], [7.872, 6.982, 7.768], [10.147, 10.115, 5.667], [5.003, 0.852, 5.431], [9.458, 5.318, 13.299], [9.33, 7.694, 12.134], [0.218, 3.897, 7.687], [4.673, 2.372, 11.434], [3.52, 1.343, 11.296], [9.927, 5.966, 6.251], [1.153, 6.205, 8.25], [6.897, 3.915, 12.602], [7.592, 0.254, 5.441], [7.492, 6.342, 11.602], [3.555, 4.084, 8.195], [7.552, 0.397, 10.034], [2.734, 5.56, 14.535], [0.248, 5.837, 15.495], [1.873, 1.275, 11.059], [6.264, 4.364, 6.436], [5.541, 4.443, 13.323], [9.991, 10.337, 9.928], [9.588, 6.468, 9.79], [4.898, 4.13, 9.108], [1.292, 0.108, 12.154], [6.743, 2.852, 5.986], [3.355, 4.049, 6.569], [1.355, 5.782, 11.045], [0.94, 9.397, 7.819], [4.732, 4.597, 5.881], [8.635, 9.6, 5.968], [7.534, 8.218, 9.901], [4.316, 9.753, 21.55], [0.694, 8.261, 19.108], [5.225, 6.832, 17.549], [8.603, 9.761, 18.01], [9.089, 4.515, 17.94], [7.085, 1.007, 23.31], [1.787, 9.751, 21.344], [0.545, 2.754, 22.932], [7.085, 8.009, 23.321], [7.938, 6.359, 17.642], [7.084, 4.502, 23.316], [4.642, 4.507, 23.358], [3.883, 0.973, 16.708], [4.641, 8.001, 23.361], [4.32, 2.756, 21.545], [8.217, 7.927, 19.756], [8.244, 1.1, 19.721], [8.165, 4.576, 19.653], [2.508, 4.522, 19.542], [2.643, 0.786, 15.15], [5.79, 2.754, 22.938], [9.563, 9.753, 21.553], [3.868, 7.328, 14.044], [2.656, 2.342, 17.391], [6.432, 2.629, 19.218], [4.643, 1.006, 23.361], [7.036, 6.262, 21.361], [5.788, 9.753, 22.942], [1.559, 2.455, 12.23], [3.146, 7.922, 19.555], [9.41, 1.173, 18.082], [0.54, 6.254, 22.934], [1.825, 2.629, 19.091], [2.041, 9.804, 19.26], [7.931, 2.693, 17.69], [3.202, 8.004, 21.83], [5.784, 6.255, 22.942], [-0.04, 3.076, 18.297], [5.388, 2.284, 17.383], [8.449, 8.005, 21.843], [10.281, 9.686, 14.066], [7.034, 9.755, 21.357], [6.503, 6.214, 19.283], [4.319, 6.256, 21.542], [9.897, 4.508, 23.363], [7.643, 1.452, 13.962], [1.838, 8.007, 23.308], [5.693, 0.839, 19.538], [9.565, 6.257, 21.549], [1.839, 6.351, 19.081], [6.894, 9.792, 19.269], [2.964, 1.046, 19.773], [3.205, 4.505, 21.826], [0.646, 0.668, 18.839], [5.534, 4.209, 14.868], [1.792, 2.756, 21.344], [5.688, 8.115, 19.689], [1.838, 4.501, 23.301], [6.396, 10.243, 14.152], [3.207, 1.004, 21.827], [8.453, 4.506, 21.841], [9.898, 1.005, 23.361], [9.567, 2.758, 21.549], [0.543, 9.751, 22.934], [-0.043, 5.916, 18.463], [8.455, 1.005, 21.838], [1.838, 1.002, 23.298], [1.96, 7.838, 14.679], [9.494, 7.836, 18.245], [1.789, 6.26, 21.348], [9.896, 8.002, 23.365], [7.04, 2.76, 21.355], [5.6, 4.476, 19.344], [5.254, 8.555, 14.674], [6.381, 9.436, 12.146], [8.947, 1.959, 11.454], [7.559, 6.932, 14.27], [5.244, 7.156, 11.153], [5.94, 9.354, 17.47], [1.844, 4.41, 12.72], [2.268, 6.559, 17.071], [6.028, 1.462, 11.865], [5.34, 0.966, 15.152], [0.897, 1.248, 14.181], [9.845, 8.318, 16.289], [1.04, 8.605, 12.679], [3.436, 7.926, 12.268], [3.378, 9.692, 17.709], [6.737, 2.684, 15.79], [6.761, 7.677, 16.244], [4.576, 8.349, 18.284], [7.653, 2.365, 12.519]]}, "notes_on_the_results": {"known_limit": "Where our DFT code holds a lanthanide's 4f shell in the core, it uses pslibrary's PAW files with an added f projector. That projector was set by agreement with VASP, so a repeat in VASP isn't wholly independent. "}, "run_times": ["melt and quench of 2 cells with the learned potential PET-MAD, 64 runs (164 atoms): 2,226 to 5,604 s each on 4 vCPUs (AMD EPYC, Intel Xeon).", "r²SCAN relaxation in our DFT code, 128 runs (164 atoms): 126 to 999 s each on 16 vCPUs (AMD EPYC, Intel Xeon).", "HSE06 single point in our DFT code, 4 runs (164 atoms): 630 to 1,630 s each on 16 vCPUs (AMD EPYC, Intel Xeon)."]}